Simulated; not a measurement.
{"material": "amorphous SiO₂/largely crystalline HfO₂ with an oxide layer of 50% Ba and 50% Mg, at 10.9×10¹⁴ cations/cm²", "family": "thinner and thicker dipole layers between amorphous silica and largely crystalline hafnia", "design": {"dopant": "Ba", "codopant": "Mg", "share": 50, "cations": 12}, "added_cations_1e14_per_cm2": {"Ba": 5.44, "Mg": 5.44}, "method": "Learned potentials made this structure. NEP89 quenched the two films, and PET-MAD relaxed them, and then, with every mass set to 25 u, melted the middle of the stack at 5000 K, held it at 3200 K for 4.5 ps, cooled it to 1400 K in 9 ps and then to 100 K, and relaxed it. r²SCAN at 500 eV (PAW, Γ point, dipole correction) then relaxed it for up to 12 steps, towards 0.12 eV/Å. Atoms tagged 0 stayed where the potentials put them, and those tagged 2 moved as one body. The undoped stacks' and crystalline oxides' values were calculated beforehand in the DFT code, with the same PAW files. A threshold shift is the vacuum step of a blank, which is the same stack with a layer of HfO₂, less this stack's. The blank's layer has as many cations as this one. What HSE06 adds to the blank is taken from a blank with eight. No cell was tested for whether bonds still join the silica to the hafnia.", "check_against_measurements": "At this dose the method failed its check. With La, Al and Y, mean shifts from the blank were 0.37 V off, where predicting no shift gives 0.29, though the three came out in the measured order. From the stack with no layer, which wasn't the check's zero, they were 0.20 V off. The measured values were interpolated or scaled from other doses, and the other elements and quantities are unchecked at this one. No measured shift was compared for Ba. Measured with Mg alone, in other stacks: −0.2 V (Ritzenthaler et al., ICICDT 2015) and −0.5 V (Sato et al., VLSI Symposium 2008), both at unknown doses.", "limits": "There is no silicon channel, gate metal or fixed charge, and the layer was put at the interface by hand. The potentials have no explicit long-range electrostatics. PET-MAD's energies favour large dipoles more than r²SCAN's do, so it probably exaggerates differences between layers. The slab's free faces can set its gap. The melt's height is fixed by an assumed volume for each oxide, which the added thickness mostly repeats.", "note": "This is one small glass. Its step scatters from glass to glass by 0.6 to 1.2 V, depending on the layer, so only the mean of many is a prediction. A state's shares are as the DFT code divides it among the atoms, and another division would give other shares.", "zero_of_the_shifts": "The blank only adds HfO₂ to HfO₂, which should shift nothing, yet its vacuum step lies 0.41 ± 0.05 V from that of the stack with no layer, for an unknown cause. So the zero of these shifts is unsure by about that much, and those from the blank were mostly more negative than the measured ones.", "threshold_shift_of_all_cells_V": {"mean": -1.386, "standard_error": 0.094, "cells": 127, "mean_from_the_stack_with_no_layer": -0.976}, "r2SCAN": {"vacuum_step_hafnia_less_silica_eV": 0.499, "slab_gap_eV": 3.103, "highest_filled_state_shares": {"O": 0.93, "Si": 0.0, "Hf": 0.04, "Ba": 0.02, "Mg": 0.01}, "lowest_empty_state_shares": {"O": 0.58, "Si": 0.11, "Hf": 0.01, "Ba": 0.26, "Mg": 0.05}, "threshold_shift_V": -2.39, "largest_force_left_eV_per_angstrom": 0.069, "dopants": {"Ba": {"effective_coordination_number": 5.07, "oxygen_bond_angstrom": 2.661, "share_of_its_oxygens_on_Si": 0.48, "share_of_its_oxygens_on_Hf": 0.52}, "Mg": {"effective_coordination_number": 4.24, "oxygen_bond_angstrom": 2.034, "share_of_its_oxygens_on_Si": 0.47, "share_of_its_oxygens_on_Hf": 0.41}}, "Si_O_Si_bridges": 42, "oxygens_on_one_Si": 12, "O_O_bonds": 0}, "structure_from_the_learned_potentials": {"cell_angstrom": [10.5, 10.5, 30.0], "elements": "O Si O O O O O O Si Si O O O Si O O O Si O O Si O O O Si Si O Si Si Si Si O O O O O O Si Si O Si O Si O O O O O Si Si O O O Si O O O Si O O Si O Si O O Si Si O O O O O Hf O O O Hf O O O O O O O O O Hf O Hf O O O O O O O Hf O O O O O Hf O Hf O O O Hf O Hf Hf Hf O O O Hf O Hf Hf O O O Hf Hf O Hf O Hf O O Hf O O O Hf O Hf Hf Hf O Hf O O Ba Ba Mg Mg Mg O Mg O O Ba Mg O Ba O O O O Ba O Mg O O Ba O", "tags": "110000110001111101010001101100011000100010010101110001001001010101101000212111222211222212122122111221111212222212121111211221222122111112122111111111111111111111111111", "positions_angstrom": [[9.477, 6.6, 11.923], [1.643, 1.755, 9.635], [7.84, 9.416, 5.693], [8.157, 5.403, 7.482], [1.144, 0.239, 5.94], [3.814, 4.537, 5.68], [4.511, 0.305, 10.054], [6.072, 8.766, 10.354], [5.002, 1.686, 6.215], [2.759, 5.348, 6.643], [5.724, 2.92, 5.469], [5.407, 2.725, 10.309], [6.982, 0.798, 9.581], [5.712, 8.485, 11.936], [7.397, 4.842, 11.682], [6.113, 6.926, 12.234], [7.448, 3.324, 8.99], [9.01, 5.095, 11.46], [1.737, 1.59, 8.062], [1.392, 7.714, 11.896], [8.158, 5.497, 5.854], [0.932, 2.723, 5.742], [3.029, 6.828, 6.061], [9.28, 4.999, 9.853], [10.235, 8.057, 11.761], [9.995, 9.21, 8.745], [9.919, 8.569, 10.227], [10.042, 1.051, 10.288], [6.322, 9.556, 6.259], [4.019, 7.942, 6.677], [8.679, 4.283, 8.532], [5.285, 5.67, 10.033], [9.745, 9.084, 12.868], [1.177, 5.092, 6.542], [6.14, 9.698, 7.877], [0.122, 8.522, 5.697], [2.981, 6.524, 13.589], [4.744, 5.787, 8.539], [5.435, 4.437, 5.924], [9.903, 0.354, 8.795], [5.878, 5.458, 11.556], [5.652, 0.36, 5.598], [0.051, 3.935, 6.319], [0.245, 2.545, 10.008], [9.838, 3.474, 7.714], [2.891, 2.431, 10.393], [8.956, 8.503, 7.733], [2.306, 9.167, 13.986], [2.675, 7.995, 12.975], [6.331, 2.208, 9.083], [4.578, 7.365, 8.113], [5.369, 8.294, 5.845], [9.338, 4.465, 5.366], [5.264, 1.12, 17.421], [8.583, 6.984, 5.454], [2.973, 9.179, 6.586], [1.166, 0.439, 10.523], [1.333, 9.26, 6.543], [5.412, 1.902, 7.76], [4.251, 1.7, 12.524], [9.041, 8.372, 6.111], [6.534, 9.513, 12.836], [1.845, 1.586, 6.442], [7.095, 1.963, 13.935], [5.596, 4.886, 7.486], [4.303, 1.706, 10.93], [5.899, 10.076, 9.44], [3.397, 1.702, 6.032], [9.488, 1.109, 14.547], [3.217, 5.222, 8.225], [0.969, 8.95, 8.1], [6.674, 5.241, 5.225], [6.432, 7.685, 24.349], [1.847, 0.75, 18.478], [10.388, 5.946, 24.722], [4.055, 1.96, 16.703], [7.969, 9.241, 19.398], [9.142, 7.434, 19.065], [2.33, 9.442, 24.769], [5.135, 9.434, 24.718], [2.648, 4.187, 22.945], [10.429, 4.198, 22.759], [3.862, 9.627, 20.979], [6.434, 5.98, 20.624], [2.33, 5.937, 24.763], [7.904, 0.688, 22.958], [6.43, 0.686, 24.345], [7.576, 9.439, 24.775], [0.102, 4.249, 20.666], [10.435, 0.689, 22.762], [6.404, 9.252, 20.877], [10.38, 2.45, 24.713], [2.654, 0.687, 22.954], [6.485, 2.249, 17.301], [5.185, 7.679, 22.76], [7.907, 7.692, 22.964], [5.084, 8.1, 17.212], [8.887, 3.915, 15.402], [7.22, 0.817, 19.763], [5.178, 4.184, 22.752], [2.324, 2.442, 24.764], [3.291, 9.073, 17.133], [5.431, 0.551, 20.736], [9.238, 2.037, 17.554], [2.859, 9.602, 19.056], [10.437, 7.703, 22.769], [7.142, 5.417, 17.378], [7.901, 4.193, 22.952], [3.768, 5.936, 23.236], [7.571, 2.439, 24.764], [9.019, 5.942, 23.248], [1.18, 4.191, 24.342], [5.54, 4.299, 17.104], [5.184, 0.681, 22.757], [9.206, 9.248, 21.032], [5.133, 5.93, 24.714], [5.262, 7.61, 20.625], [4.565, 0.73, 18.883], [10.436, 7.617, 20.644], [7.909, 5.837, 19.257], [5.129, 2.437, 24.711], [1.111, 5.985, 20.599], [1.262, 8.532, 19.416], [1.186, 7.692, 24.352], [1.181, 0.691, 24.347], [3.976, 5.902, 21.104], [3.77, 9.438, 23.241], [7.576, 5.935, 24.773], [9.014, 2.442, 23.239], [9.114, 5.884, 21.119], [10.386, 9.45, 24.733], [3.765, 2.438, 23.234], [4.414, 6.064, 16.91], [9.452, 4.426, 18.869], [8.577, 9.807, 17.697], [2.578, 2.589, 18.284], [4.477, 2.404, 21.102], [6.426, 4.186, 24.34], [8.247, 2.437, 19.228], [9.023, 9.442, 23.253], [2.655, 7.69, 22.957], [5.102, 4.279, 20.606], [9.221, 2.649, 20.966], [6.562, 7.797, 18.729], [2.277, 6.034, 18.398], [4.68, 10.301, 14.494], [8.042, 1.991, 15.888], [10.054, 3.7, 16.985], [4.453, 6.138, 14.873], [4.04, 7.814, 19.088], [5.554, 3.101, 13.539], [4.206, 3.986, 18.715], [9.837, 4.08, 12.382], [0.992, 0.607, 13.164], [8.916, 2.905, 13.703], [4.837, 4.573, 12.368], [2.125, 4.866, 11.772], [9.148, 1.001, 11.564], [6.815, 3.816, 19.524], [4.067, 8.531, 12.189], [5.482, 4.41, 15.099], [7.858, 6.256, 14.986], [5.744, 10.193, 16.833], [8.176, 0.182, 13.138], [5.564, 7.736, 15.296], [1.656, 3.35, 19.879], [0.125, 10.344, 16.75], [1.488, 3.638, 17.093]]}, "structure_after_r2SCAN": {"cell_angstrom": [10.5, 10.5, 30.0], "elements": "O Si O O O O O O Si Si O O O Si O O O Si O O Si O O O Si Si O Si Si Si Si O O O O O O Si Si O Si O Si O O O O O Si Si O O O Si O O O Si O O Si O Si O O Si Si O O O O O Hf O O O Hf O O O O O O O O O Hf O Hf O O O O O O O Hf O O O O O Hf O Hf O O O Hf O Hf Hf Hf O O O Hf O Hf Hf O O O Hf Hf O Hf O Hf O O Hf O O O Hf O Hf Hf Hf O Hf O O Ba Ba Mg Mg Mg O Mg O O Ba Mg O Ba O O O O Ba O Mg O O Ba O", "tags": "110000110001111101010001101100011000100010010101110001001001010101101000212111222211222212122122111221111212222212121111211221222122111112122111111111111111111111111111", "positions_angstrom": [[9.4, 6.593, 11.908], [1.636, 1.769, 9.63], [7.84, 9.416, 5.693], [8.157, 5.403, 7.482], [1.144, 0.239, 5.94], [3.814, 4.537, 5.68], [4.492, 0.296, 10.009], [6.04, 8.714, 10.285], [5.002, 1.686, 6.215], [2.759, 5.348, 6.643], [5.724, 2.92, 5.469], [5.414, 2.703, 10.307], [6.976, 0.776, 9.581], [5.669, 8.4, 11.859], [7.382, 4.77, 11.669], [6.118, 6.863, 12.173], [7.448, 3.324, 8.99], [8.984, 5.082, 11.44], [1.737, 1.59, 8.062], [1.328, 7.646, 11.749], [8.158, 5.497, 5.854], [0.932, 2.723, 5.742], [3.029, 6.828, 6.061], [9.267, 5.028, 9.831], [10.193, 8.033, 11.721], [9.995, 9.21, 8.745], [9.867, 8.546, 10.195], [10.04, 1.073, 10.282], [6.322, 9.556, 6.259], [4.019, 7.942, 6.677], [8.679, 4.283, 8.532], [5.319, 5.639, 10.0], [9.724, 9.086, 12.805], [1.177, 5.092, 6.542], [6.14, 9.698, 7.877], [0.122, 8.522, 5.697], [2.86, 6.454, 13.439], [4.744, 5.787, 8.539], [5.435, 4.437, 5.924], [9.903, 0.354, 8.795], [5.86, 5.391, 11.529], [5.652, 0.36, 5.598], [0.051, 3.935, 6.319], [0.243, 2.567, 9.978], [9.838, 3.474, 7.714], [2.905, 2.464, 10.309], [8.956, 8.503, 7.733], [2.223, 9.119, 13.796], [2.607, 7.93, 12.824], [6.34, 2.193, 9.086], [4.578, 7.365, 8.113], [5.369, 8.294, 5.845], [9.338, 4.465, 5.366], [5.005, 0.987, 17.154], [8.583, 6.984, 5.454], [2.973, 9.179, 6.586], [1.157, 0.472, 10.544], [1.333, 9.26, 6.543], [5.412, 1.902, 7.76], [4.147, 1.662, 12.458], [9.041, 8.372, 6.111], [6.481, 9.445, 12.737], [1.845, 1.586, 6.442], [6.976, 1.835, 13.737], [5.596, 4.886, 7.486], [4.272, 1.697, 10.877], [5.884, 10.06, 9.436], [3.397, 1.702, 6.032], [9.361, 1.024, 14.414], [3.217, 5.222, 8.225], [0.969, 8.95, 8.1], [6.674, 5.241, 5.225], [6.108, 7.557, 24.032], [1.565, 0.601, 18.169], [10.064, 5.819, 24.405], [3.807, 1.718, 16.316], [7.651, 9.148, 19.134], [8.874, 7.348, 18.743], [2.006, 9.315, 24.452], [4.811, 9.306, 24.401], [2.325, 4.06, 22.628], [10.105, 4.07, 22.442], [3.543, 9.512, 20.658], [6.144, 5.838, 20.36], [2.007, 5.809, 24.446], [7.58, 0.56, 22.641], [6.106, 0.558, 24.028], [7.252, 9.311, 24.458], [-0.194, 4.128, 20.35], [10.111, 0.562, 22.445], [6.087, 9.146, 20.581], [10.056, 2.322, 24.396], [2.33, 0.56, 22.637], [6.226, 2.112, 17.03], [4.861, 7.552, 22.443], [7.583, 7.565, 22.647], [4.842, 7.958, 16.963], [8.697, 3.799, 15.163], [6.893, 0.734, 19.488], [4.854, 4.056, 22.436], [2.0, 2.314, 24.447], [3.061, 8.937, 16.833], [5.106, 0.439, 20.441], [9.004, 1.909, 17.316], [2.58, 9.461, 18.753], [10.113, 7.576, 22.452], [6.957, 5.375, 17.087], [7.577, 4.066, 22.635], [3.445, 5.809, 22.919], [7.248, 2.311, 24.447], [8.695, 5.815, 22.931], [0.857, 4.063, 24.025], [5.386, 4.207, 16.945], [4.86, 0.553, 22.44], [8.922, 9.137, 20.716], [4.81, 5.802, 24.397], [4.981, 7.471, 20.339], [4.236, 0.697, 18.593], [10.153, 7.507, 20.327], [7.644, 5.757, 18.995], [4.806, 2.31, 24.394], [0.807, 5.865, 20.281], [0.972, 8.403, 19.07], [0.863, 7.565, 24.035], [0.857, 0.564, 24.03], [3.669, 5.759, 20.761], [3.446, 9.31, 22.924], [7.252, 5.808, 24.456], [8.69, 2.315, 22.922], [8.82, 5.775, 20.798], [10.062, 9.323, 24.416], [3.441, 2.31, 22.917], [4.21, 5.925, 16.686], [9.178, 4.327, 18.564], [8.232, 9.758, 17.439], [2.337, 2.415, 17.953], [4.153, 2.287, 20.793], [6.103, 4.059, 24.024], [7.936, 2.33, 18.92], [8.699, 9.315, 22.936], [2.331, 7.562, 22.64], [4.803, 4.152, 20.311], [8.891, 2.552, 20.648], [6.294, 7.64, 18.495], [2.038, 5.864, 18.128], [4.563, 10.2, 14.333], [7.842, 1.884, 15.66], [9.855, 3.551, 16.738], [4.323, 5.98, 14.674], [3.758, 7.682, 18.802], [5.439, 2.988, 13.453], [3.921, 3.822, 18.41], [9.84, 4.048, 12.3], [0.97, 0.662, 13.251], [8.785, 2.788, 13.481], [4.782, 4.536, 12.31], [2.0, 4.835, 11.685], [9.111, 1.064, 11.532], [6.484, 3.745, 19.105], [4.022, 8.413, 12.046], [5.379, 4.278, 14.944], [7.68, 6.104, 14.77], [5.527, 10.031, 16.68], [8.114, 0.098, 13.033], [5.37, 7.618, 15.058], [1.325, 3.251, 19.457], [-0.17, 10.146, 16.574], [1.297, 3.413, 16.669]]}, "run_times": ["melt and quench of 2 cells with the learned potential PET-MAD, 64 runs (168 atoms): 2,081 to 5,093 s each on 4 vCPUs (AMD EPYC, Intel Xeon).", "r²SCAN relaxation, 127 runs (168 atoms): 87 to 958 s each on 16 vCPUs (AMD EPYC, Intel Xeon).", "HSE06 single point, 4 runs (168 atoms): 447 to 773 s each on 16 vCPUs (AMD EPYC, Intel Xeon)."]}